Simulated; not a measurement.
{"property": "hyperfine couplings of a paramagnetic defect, as ESR and ENDOR would see them", "host": "monoclinic HfO₂", "formula": "HfO2", "defect": "Mg on a site of Hf next to Sc on a site of Hf", "symbol": "Mg_Hf–Sc_Hf", "charge": 0, "spin_S": "1/2", "method": "Every coupling is calculated by DFT, and not measured, in the plane-wave PAW program VASP 6.6.1 (a patched build), with the tensors as in Szász, Hornos, Marsman and Gali (Phys. Rev. B 88, 075202). Each is under its method's name: the screened hybrid HSE06; DD-PBE0, an unscreened hybrid with a share of 1/ε∞ = 0.22 of exact exchange (with ε∞ from r²SCAN in our DFT code); the meta-GGA r²SCAN; or the GGA PBEsol. With less exact exchange a trapped carrier tends to spread further. The cell has 144 sites, on r²SCAN's lattice from our DFT code, with the Γ point alone, a cutoff of 405 eV and the PAW files Hf_sv, Mg_pv, O and Sc_sv. The starting structure and the spin came from an earlier search over sites, shapes and spins, in r²SCAN and HSE06 in our DFT code. HSE06 relaxed it at that spin, aiming at forces under 0.05 eV/Å. Each method was then made self-consistent at that one structure and spin, from HSE06's orbitals. The contact term includes VASP's perturbative term for the core's polarisation at O and Sc, which VASP finds with a GGA's potential in every method. It leaves out the frozen core's polarisation at Hf and Mg. No quadrupole coupling is given for Hf, as the field gradient there depends too much on the PAW file or on spin–orbit coupling. The calculation is scalar-relativistic, with no spin–orbit coupling, and so has no g shift and no orbital term. It has no vibrations either. Nuclear spins, moments and abundances are from EasySpin's table, after Stone (IAEA INDC(NDS)-0658 and 0650).", "lab_check": "For nuclei other than transition-metal guests' own, the method passed its check against 73 measured couplings of 45 centres: HSE06's median error in a coupling's size was 7%, with 65 within 30%. DD-PBE0's was 7%, r²SCAN's 10% and PBEsol's 19%. HSE06's median error in 16 measured quadrupole couplings' sizes was 8%, and 58 of 71 centres had the point group of their source's model. Signs weren't checked, and many of the measured values were read from abstracts or from others' tables. Another 8 measured centres have no finished calculation.", "known_error": "In tests in HSE06 on a few centres, the largest coupling of the atom with the most spin changed by up to 7% in a cell twice as large (5 centres, in SiC, AlN, Si₃N₄ and HfO₂), by up to 3% with a higher cutoff and finer grids (9 centres), and by under 1% when relaxed further (10). In the first two of those tests, weaker couplings changed by up to 11% and 6%. All of those were at the Γ point. For five more centres in smaller cells of InGaZnO₄, In₂O₃ and ZnO, three of them at a mean-value point, the higher cutoff and finer grids changed none by over 4%. In narrower gaps the spin reaches further, and the errors are larger: for Se⁺ in Si, in PBEsol, 512 sites on a mesh changed the nearest Si's coupling by about 20%, and a weaker one by over a factor of two. Each PAW file was tested on a few small radicals or free ions, against all-electron X2C in PySCF in the same functional, with the coupling's operator by our own code. Each isotope below has VASP's error in a for the worst test with s-like spin, and for the worst with pure p or d spin, whose a comes from polarisation alone, where there was such a test. Those errors are percentages of the all-electron HSE06 value, and a positive one lies on the side away from zero. With p or d spin, much of r²SCAN's and PBEsol's difference from HSE06 in a is this error in the core's treatment, so b and the atoms' spins compare the functionals more fairly. The field gradients weren't tested in that way. Quadrupole couplings of B, Zn, Ga, Ge and In may be somewhat off. Searching 61 defects again, with three times the random moves, found a lower state at 7 of their 183 stable charges (4%).", "definitions": "Couplings are for H = S·A·I, with the state's whole spin S, and include the sign of the isotope's magnetic moment. The isotropic part a is the contact term. The axial part b is half of the dipolar principal value of largest size, so an axial tensor has a + 2b along its axis and a − b across it. At g = 2, 28.0 MHz splits a line by 1 mT. Vzz is the electric field gradient's principal value of largest size, and η is |Vxx − Vyy|/|Vzz|. In the methods other than HSE06, b and Vzz are from the principal values whose axes lie nearest to HSE06's. An atom's spin is the net spin, in electrons, of all the space that is nearer to it than to any other atom, so a vacancy's is shared among its neighbours. The parts by angular momentum are those within its PAW sphere, which misses much of a diffuse orbital and can take in some of a neighbour's. Places are in Å from the defect's middle. They and the axes are in the Cartesian frame of the primitive cell below. A small v is a vacancy.", "structure_in_HSE06": {"in_words": "One Mg lies 0.32 Å from a 7-fold site of Hf, with 7 O at 2.00 to 2.44 Å. One Sc lies on a 7-fold site of Hf, with 7 O at 2.10 to 2.28 Å. Those two atoms are 3.70 Å apart. Of the host's other atoms, these have drawn together: O–O from 2.79 to 1.33 Å. Of the host's other atoms, these have drawn apart: Hf–O from 2.14 to 3.16 Å.", "atoms_as_element_x_y_z_spin": ["Mg 0.19 -1.26 -1.34 0.00", "Sc -0.19 1.26 1.34 0.00", "O -0.36 -2.54 -2.77 0.00", "O -0.77 -2.60 -0.09 0.00", "O 2.08 -2.03 -0.97 0.02", "O 1.63 2.29 1.60 0.05", "O -0.74 2.68 -0.14 0.00", "O 0.75 0.35 3.02 0.00", "O -1.19 2.73 2.51 0.00", "O -1.69 0.04 2.34 0.00", "O -1.19 0.09 -0.27 0.00", "O -0.60 0.08 -2.96 0.01", "O 1.44 0.15 0.21 0.43", "O 1.46 0.60 -1.04 0.43"]}, "spin_on_all_atoms_by_element": {"HSE06": {"Hf": -0.01, "Mg": 0.0, "O": 1.01, "Sc": 0.0}, "DD-PBE0": {"Hf": -0.01, "Mg": 0.0, "O": 1.01, "Sc": 0.0}, "r²SCAN": {"Hf": -0.01, "Mg": 0.0, "O": 1.02, "Sc": -0.01}, "PBEsol": {"Hf": -0.01, "Mg": 0.0, "O": 1.01, "Sc": 0.0}}, "isotopes": {"⁴⁵Sc": {"I": "7/2", "γ/2π_MHz/T": 10.359, "Q_barn": -0.22, "natural_abundance_percent": 100.0, "tests_on_radicals": {"with pure d spin": {"all_electron_a_in_HSE06_MHz": -230, "VASP's_error_percent": {"HSE06": 3, "r²SCAN": -24, "PBEsol": 4}}, "with s-like spin": {"all_electron_a_in_HSE06_MHz": 1569, "VASP's_error_percent": {"HSE06": -4, "r²SCAN": 1, "PBEsol": -4}}, "VASP's_error_in_b_in_HSE06_percent": 13}}, "²⁵Mg": {"I": "5/2", "γ/2π_MHz/T": -2.608, "Q_barn": 0.199, "natural_abundance_percent": 10.0, "tests_on_radicals": {"with s-like spin": {"all_electron_a_in_HSE06_MHz": -177, "VASP's_error_percent": {"HSE06": 0, "r²SCAN": -6, "PBEsol": 0}}, "VASP's_error_in_b_in_HSE06_percent": 1}}, "¹⁷O": {"I": "5/2", "γ/2π_MHz/T": -5.774, "Q_barn": -0.0256, "natural_abundance_percent": 0.038, "tests_on_radicals": {"with s-like spin": {"all_electron_a_in_HSE06_MHz": -275, "VASP's_error_percent": {"HSE06": 3, "r²SCAN": 15, "PBEsol": 6}}, "with pure p spin": {"all_electron_a_in_HSE06_MHz": -58.8, "VASP's_error_percent": {"HSE06": 5, "r²SCAN": 69, "PBEsol": 19}}, "VASP's_error_in_b_in_HSE06_percent": 2}}, "¹⁷⁷Hf": {"I": "7/2", "γ/2π_MHz/T": 1.728, "Q_barn": 3.37, "natural_abundance_percent": 18.6, "tests_on_radicals": {"with pure d spin": "none", "with s-like spin": {"all_electron_a_in_HSE06_MHz": 511, "VASP's_error_percent": {"HSE06": 10, "r²SCAN": 10, "PBEsol": 12}}, "VASP's_error_in_b_in_HSE06_percent": -7}}}, "about_the_shells": "No symmetry was imposed on the runs. The approximate point group has those of the crystal's operations that keep the nearby atoms within 0.07 Å (0.2 Å in a flexible network, if its bonds match), and the main spins and their couplings within 15%, in HSE06 or on a mesh if one was run. Spins and tensors are averaged over it, since the supercell and its k-point often have less symmetry than the defect. Where they split like nuclei by more than that, the group found is too low. A shell is the nuclei of one element that lie about as far from the defect's middle and whose principal values match within about 5% of the largest, by symmetry or by chance. Its values are their mean, and its place, neighbours and axis are those of one of them. Only the defect's own atoms, those with the most spin and the most strongly coupled are given, and none that lies nearly as close to the defect's image in the next cell. The values are for one frozen structure, whose spin can be gathered on fewer atoms than ESR finds. A real centre that hops or tunnels between like distortions shows their average, and one on another of the host's sites may differ.", "approximate_point_group": "C1", "shells": [{"nucleus": "⁴⁵Sc", "count": 1, "role": "the defect's own", "place_Å": "-0.19 1.26 1.34", "from_the_nearest_atom_with_the_most_spin_Å": 2.28, "neighbours": "7 O at 2.10 to 2.28 Å", "spin_on_each_atom": {"HSE06": -0.004, "DD-PBE0": -0.004, "r²SCAN": -0.005, "PBEsol": -0.004}, "spin_in_its_sphere_in_HSE06": {"d": -0.004}, "isotropic_a_MHz": {"HSE06": -3.9, "DD-PBE0": -3.8, "r²SCAN": -5.46, "PBEsol": -3.82}, "core's_part_of_a_in_HSE06_MHz": 0.49, "axial_b_MHz": {"HSE06": 0.93, "DD-PBE0": 0.92, "r²SCAN": 0.74, "PBEsol": 0.76}, "principal_values_in_HSE06_MHz": [-4.95, -4.71, -2.05], "axis_of_b_in_HSE06": "-0.63 0.44 0.64", "quadrupole_coupling_eQVzz/h_MHz": {"HSE06": -18.0, "DD-PBE0": -17.9, "r²SCAN": -17.1, "PBEsol": -16.0}, "η_in_HSE06": 0.2}, {"nucleus": "²⁵Mg", "count": 1, "role": "the defect's own", "place_Å": "0.19 -1.26 -1.34", "from_the_nearest_atom_with_the_most_spin_Å": 2.44, "neighbours": "7 O at 2.00 to 2.44 Å", "spin_on_each_atom": {"HSE06": 0.002, "DD-PBE0": 0.002, "r²SCAN": 0.002, "PBEsol": 0.004}, "isotropic_a_MHz": {"HSE06": 0.97, "DD-PBE0": 0.88, "r²SCAN": 0.66, "PBEsol": 0.22}, "axial_b_MHz": {"HSE06": -0.25, "DD-PBE0": -0.25, "r²SCAN": -0.24, "PBEsol": -0.25}, "principal_values_in_HSE06_MHz": [1.3, 1.13, 0.47], "axis_of_b_in_HSE06": "0.66 0.75 0.02", "quadrupole_coupling_eQVzz/h_MHz": {"HSE06": 3.83, "DD-PBE0": 3.79, "r²SCAN": 3.52, "PBEsol": 3.28}, "η_in_HSE06": 1.0}, {"nucleus": "¹⁷O", "count": 1, "role": "the one with the most spin in HSE06", "place_Å": "1.44 0.15 0.21", "neighbours": "1 O at 1.33 Å, 1 Sc at 2.28 Å, 1 Hf at 2.30 Å and 1 Mg at 2.44 Å", "spin_on_each_atom": {"HSE06": 0.435, "DD-PBE0": 0.43, "r²SCAN": 0.397, "PBEsol": 0.364}, "spin_in_its_sphere_in_HSE06": {"s": 0.008, "p": 0.368}, "isotropic_a_MHz": {"HSE06": -45.4, "DD-PBE0": -42.1, "r²SCAN": -61.3, "PBEsol": -22.4}, "core's_part_of_a_in_HSE06_MHz": 64.6, "axial_b_MHz": {"HSE06": -78.3, "DD-PBE0": -77.3, "r²SCAN": -71.5, "PBEsol": -63.2}, "principal_values_in_HSE06_MHz": [-202, 34.4, 31.5], "axis_of_b_in_HSE06": "0.28 0.89 0.36", "quadrupole_coupling_eQVzz/h_MHz": {"HSE06": -14.2, "DD-PBE0": -14.2, "r²SCAN": -14.5, "PBEsol": -14.0}, "η_in_HSE06": 0.95}, {"nucleus": "¹⁷O", "count": 1, "place_Å": "1.46 0.60 -1.04", "from_the_nearest_atom_with_the_most_spin_Å": 1.33, "neighbours": "1 O at 1.33 Å, 1 Mg at 2.28 Å and 1 Hf at 2.31 Å", "spin_on_each_atom": {"HSE06": 0.435, "DD-PBE0": 0.429, "r²SCAN": 0.393, "PBEsol": 0.361}, "spin_in_its_sphere_in_HSE06": {"s": 0.008, "p": 0.366}, "isotropic_a_MHz": {"HSE06": -40.4, "DD-PBE0": -37.2, "r²SCAN": -55.9, "PBEsol": -17.8}, "core's_part_of_a_in_HSE06_MHz": 64.0, "axial_b_MHz": {"HSE06": -78.1, "DD-PBE0": -77.0, "r²SCAN": -70.7, "PBEsol": -62.3}, "principal_values_in_HSE06_MHz": [-197, 39.5, 35.9], "axis_of_b_in_HSE06": "0.14 0.92 0.36", "quadrupole_coupling_eQVzz/h_MHz": {"HSE06": 15.3, "DD-PBE0": 15.2, "r²SCAN": 14.6, "PBEsol": 13.5}, "η_in_HSE06": 0.98}, {"nucleus": "¹⁷O", "count": 1, "place_Å": "2.12 3.09 -1.02", "from_the_nearest_atom_with_the_most_spin_Å": 3.26, "neighbours": "3 Hf at 2.05 to 2.12 Å", "spin_on_each_atom": {"HSE06": 0.051, "DD-PBE0": 0.054, "r²SCAN": 0.073, "PBEsol": 0.082}, "spin_in_its_sphere_in_HSE06": {"s": 0.002, "p": 0.046}, "isotropic_a_MHz": {"HSE06": -10.1, "DD-PBE0": -9.87, "r²SCAN": -14.4, "PBEsol": -8.13}, "core's_part_of_a_in_HSE06_MHz": 7.6, "axial_b_MHz": {"HSE06": -9.15, "DD-PBE0": -9.58, "r²SCAN": -12.4, "PBEsol": -13.1}, "principal_values_in_HSE06_MHz": [-28.4, -1.07, -0.93], "axis_of_b_in_HSE06": "0.43 0.88 -0.19", "quadrupole_coupling_eQVzz/h_MHz": {"HSE06": -0.98, "DD-PBE0": -0.95, "r²SCAN": -0.91, "PBEsol": -0.97}, "η_in_HSE06": 0.52}, {"nucleus": "¹⁷O", "count": 1, "place_Å": "1.63 2.29 1.60", "from_the_nearest_atom_with_the_most_spin_Å": 2.56, "neighbours": "2 Hf at 2.01 to 2.09 Å and 1 Sc at 2.10 Å", "spin_on_each_atom": {"HSE06": 0.049, "DD-PBE0": 0.052, "r²SCAN": 0.074, "PBEsol": 0.085}, "spin_in_its_sphere_in_HSE06": {"s": 0.002, "p": 0.044}, "isotropic_a_MHz": {"HSE06": -10.9, "DD-PBE0": -10.8, "r²SCAN": -15.7, "PBEsol": -9.88}, "core's_part_of_a_in_HSE06_MHz": 7.15, "axial_b_MHz": {"HSE06": -8.67, "DD-PBE0": -9.13, "r²SCAN": -12.4, "PBEsol": -13.4}, "principal_values_in_HSE06_MHz": [-28.3, -2.35, -2.2], "axis_of_b_in_HSE06": "-0.15 0.77 0.62", "quadrupole_coupling_eQVzz/h_MHz": {"HSE06": 0.65, "DD-PBE0": 0.68, "r²SCAN": 0.89, "PBEsol": 0.96}, "η_in_HSE06": 0.83}, {"nucleus": "¹⁷⁷Hf", "count": 1, "place_Å": "3.42 1.66 -1.69", "from_the_nearest_atom_with_the_most_spin_Å": 3.12, "neighbours": "7 O at 2.05 to 2.31 Å", "spin_on_each_atom": {"HSE06": -0.005, "DD-PBE0": -0.005, "r²SCAN": -0.006, "PBEsol": -0.004}, "spin_in_its_sphere_in_HSE06": {"d": -0.005}, "isotropic_a_MHz": {"HSE06": -7.47, "DD-PBE0": -7.42, "r²SCAN": -8.56, "PBEsol": -7.46}, "axial_b_MHz": {"HSE06": 0.31, "DD-PBE0": 0.31, "r²SCAN": 0.21, "PBEsol": 0.28}, "principal_values_in_HSE06_MHz": [-7.98, -7.58, -6.85], "axis_of_b_in_HSE06": "0.85 0.42 -0.32"}, {"nucleus": "¹⁷⁷Hf", "count": 1, "place_Å": "2.94 -1.48 0.83", "from_the_nearest_atom_with_the_most_spin_Å": 2.3, "neighbours": "7 O at 2.03 to 2.30 Å", "spin_on_each_atom": {"HSE06": -0.001, "DD-PBE0": -0.001, "r²SCAN": -0.001, "PBEsol": 0.0}, "spin_in_its_sphere_in_HSE06": {"d": -0.001}, "isotropic_a_MHz": {"HSE06": -5.65, "DD-PBE0": -5.54, "r²SCAN": -6.29, "PBEsol": -4.77}, "axial_b_MHz": {"HSE06": 0.66, "DD-PBE0": 0.68, "r²SCAN": 0.66, "PBEsol": 0.77}, "principal_values_in_HSE06_MHz": [-6.46, -6.16, -4.32], "axis_of_b_in_HSE06": "-0.57 0.78 0.27"}], "agreement_between_methods": {"about": "Each is against HSE06. The overlap is 1 − Σ|s − s′|/Σ(|s| + |s′|) over all atoms, and is 1 where their spins are the same. The counts and the mean are over the shells above that have a principal value of 5 MHz or more in HSE06, and the mean is of the changes' sizes, in the principal value whose axis lies nearest to that of HSE06's largest. DD-PBE0 has nearly HSE06's share of exact exchange in this host, so their agreement is little test.", "DD-PBE0": {"overlap_of_the_atoms'_spins": 0.99, "shells_with_the_same_sign_of_a": "6 of 6", "same_strongest_shell": true, "mean_change_in_the_largest_principal_value_percent": 2}, "r²SCAN": {"overlap_of_the_atoms'_spins": 0.92, "shells_with_the_same_sign_of_a": "6 of 6", "same_strongest_shell": true, "mean_change_in_the_largest_principal_value_percent": 17}, "PBEsol": {"overlap_of_the_atoms'_spins": 0.86, "shells_with_the_same_sign_of_a": "6 of 6", "same_strongest_shell": true, "mean_change_in_the_largest_principal_value_percent": 20}}, "host_crystal": {"space_group": "P2_1/c", "primitive_cell_Å": ["5.1136 0.0000 -0.0068", "0.0000 5.1816 0.0000", "-0.8647 0.0000 5.2237"], "supercell_matrix": [[-1, 2, -1], [1, 2, 1], [2, -1, -1]], "nearest_image_Å": 12.4}, "run_times": ["a rough start in PBEsol or PBEsol+U, an HSE06 relaxation, and the couplings in HSE06 and then in the three other methods, in VASP (144 atoms): 11,824 s on 16 vCPUs (AMD EPYC)."]}